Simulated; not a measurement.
{"formula": "MgTa2Pd9", "space_group": "I4/mmm", "property": "plasma frequency and Fermi velocity", "method": {"name": "r²SCAN", "program": "The DFT code and BoltzTraP2 26.3.1", "known_error": "In our tests on 28 metals, its plasma frequencies missed the measured ones by 13% in the median and were mostly too high, most of all in the magnets Fe and FeSn, at 1.7 and 2.6 times the measured."}, "notes": ["BoltzTraP2 interpolated the bands from 119 irreducible k-points. The sums over the Fermi surface are at 300 K, without spin–orbit coupling. The plasma frequency is Drude's, unscreened. All electrons are taken to have one mean free path λ, which isn't calculated. Correlations that make electrons heavier are left out."], "caution": "The crystal's structure or ground state is in some doubt; see the notes after the results.", "structure": {"cell": {"a": 3.948, "c": 23.543}, "sites": [["Mg", "2a", 0, 0, 0], ["Ta", "4e", 0, 0, 0.3343], ["Pd", "2b", 0, 0, 0.5], ["Pd", "4d", 0, 0.5, 0.25], ["Pd", "4e", 0, 0, 0.1658], ["Pd", "8g", 0, 0.5, 0.0864]], "relaxed_in": "r²SCAN", "starting_structure": "a calculated one, made by putting other elements into a structure from the Materials Project or the Crystallography Open Database and relaxing it with the learned potential PET-OMat"}, "values": {"plasma_frequency_eV": 3.35, "rms_fermi_velocity_1e5_m_per_s": 5.22, "resistivity_times_mean_free_path_1e-16_ohm_m2": 23.9, "lowest_plasma_frequency_eV": 2.73, "highest_plasma_frequency_eV": 3.62, "resistivity_times_mean_free_path_along_best_axis_1e-16_ohm_m2": 20.0, "resistivity_times_mean_free_path_along_worst_axis_1e-16_ohm_m2": 39.5}, "ground_state": {"method": "r²SCAN", "program": "dft", "energy_above_hull_meV_per_atom": 51, "magnetic_order": "none"}, "notes_on_the_results": {"notes": ["The plasma frequency is 3.62 eV in the ab plane and 2.73 along c, with a root mean square of 3.35. On their own k-mesh, these sums have 0.24 states per eV and atom at the Fermi level.", "The resistivity times λ is 20.0 × 10⁻¹⁶ Ω m² in the ab plane and 39.5 along c, with a harmonic mean of 23.9.", "The remaining notes are on the crystal's structure and ground state.", "Another structure of this formula, one from Alexandria in space group P4/mmm, lies 36 meV per atom below the crystal."]}, "run_times": {"this_property": ["r²SCAN single point with band energies (12 atoms, 256 k-points, bands at 51 k-points): 23 s on 4 vCPUs (AMD EPYC).", "r²SCAN single point with band energies, 2 runs (12 atoms, 256 k-points): 10 s (bands at 119 k-points) and 18 s (bands at 320 k-points) on 16 vCPUs (AMD EPYC).", "BoltzTraP2, band interpolation and Boltzmann transport, 2 runs (12 atoms, 8 bands): 4 s (51 irreducible k-points) and 4 s (119 irreducible k-points) on 4 vCPUs (AMD EPYC).", "Together these used 9.5 vCPU-minutes."]}}